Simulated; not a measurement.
{"formula": "YB12", "space_group": "Fm-3m", "property": "core-level shift in X-ray photoemission", "of": {"line": "B 1s", "reference": "ZrB₂, in space group 191"}, "method": {"name": "r²SCAN without spin–orbit coupling, with a core electron lifted to the Fermi level on one atom in a supercell of 104 atoms, and the valence electrons relaxed (ΔSCF). Our own script subtracts the reference crystal's result", "program": "VASP 6.6.1", "known_error": "In our tests on 43 lines of metals it missed the measured shifts by 0.3 eV on average, and Pd's and Pt's in intermetallics were about 0.6 too high."}, "notes": ["A positive shift is a higher binding energy than the reference's. The initial-state part is from the level's depth in the ground state, and the screening part is positive where the hole is screened less well than in the reference. Satellites, vibrations and surfaces are left out.", "The level's depth is from the crystal's own cell, and the screening part from two runs of the supercell with the same settings, with the hole and without. There the hole's atom is a species of its own, and the others may have softer PAW files.", "The reference was calculated at its measured structure."], "structure": {"cell": {"a": 7.491}, "sites": [["Y", "4a", 0, 0, 0], ["B", "48i", 0.5, 0.1689, 0.1689]], "relaxed_in": "r²SCAN", "starting_structure": "a measured one from the Crystallography Open Database"}, "values": {"binding_energy_from_the_fermi_level_eV": 187.05, "binding_energy_shift_eV": -0.85, "initial_state_part_eV": -0.93, "screening_part_eV": 0.08, "counted_from": "the Fermi level", "reference_counted_from": "the Fermi level"}, "ground_state": {"method": "r²SCAN", "program": "our DFT code", "energy_above_hull_meV_per_atom": 0, "magnetic_order": "none"}, "run_times": {"this_property": ["VASP, r²SCAN ground state with its core levels, 2 runs: 29 s (3 atoms, 8,379 k-points) and 32 s (13 atoms, 1,024 k-points) on 16 vCPUs (AMD EPYC).", "VASP, r²SCAN ΔSCF core-level binding energy from a ground state and a core-hole run, 2 runs: 6.0 min (104 atoms, 3×3×3 k-mesh) and 12 min (81 atoms, 48 k-points) on 16 vCPUs (AMD EPYC).", "Together these used 5.2 vCPU-hours.", "Its runs, timed or not, include those on its reference."]}}